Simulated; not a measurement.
{"formula": "ScPtSi", "space_group": "P-6m2", "property": "orbital make-up of the electronic states", "method": {"name": "r²SCAN, with Löwdin's projections of the states", "program": "our DFT code", "known_error": "In our tests on 61 crystals, our DFT code and VASP agreed within 0.05 eV on a centre and 1 point on a share nine times in ten, but another choice of orbitals often changes a share by 10 to 60% of itself, and typically moves a centre by 0.1 eV, or by 0.3 for an early metal's d and 0.7 for a metal's p."}, "notes": ["Our DFT code projects the states on free atoms' orbitals, made orthogonal by Löwdin's method, and our own script averages over energy, so counts and shares are approximate.", "A shell's centre is the mean energy of the middle 80% of its filled states, over all its element's atoms, and its marks are the means around their 10% and 90% points. Its count includes its share of the bonds, so a formally empty shell has one too.", "Energies are from the Fermi level, and states are counted down to −12 eV, or −17 for Sc 3d and Si 3p. A shell may have gaps between its marks, so its centre is a mean and needn't be a level. Weight in a distant band can pull a mark far out, and the centre too.", "Densities of states are of both spins, and are converged to about 5%, except beside narrow peaks and in dips. Those at the Fermi level are averaged over about 0.1 eV, so beside a steep edge they take in its tail.", "The rest of the states lies in shells that aren't named, such as most elements' outer s, or in no orbital, as between the atoms. Most metals' empty p shells aren't projected on, so their neighbours' counts and shares take in part of that weight.", "The d shell of Sc is wide enough to take in part of the neighbours' states, so its weight in the filled states and at the Fermi level can be too high.", "These states are calculated without spin–orbit coupling, which would split Pt 5d."], "caution": "The crystal's structure or ground state is in some doubt; see the notes after the results.", "values": {"filled_shells": {"Sc 3d": {"electrons_per_atom": 1.9, "centre_eV": -2.74, "lower_mark_eV": -6.8, "upper_mark_eV": -0.5}, "Pt 5d": {"electrons_per_atom": 9.0, "centre_eV": -4.11, "lower_mark_eV": -5.7, "upper_mark_eV": -2.0}, "Si 3p": {"electrons_per_atom": 3.1, "centre_eV": -3.78, "lower_mark_eV": -6.6, "upper_mark_eV": -1.0}}, "states_at_the_fermi_level_per_eV_per_atom": 0.34, "mean_states_per_eV_per_atom_in_ranges_from_the_fermi_level": {"−1.5 to 0 eV": 0.5, "−0.3 to 0 eV": 0.28, "0 to 0.3 eV": 0.44, "0 to 1.5 eV": 0.45}, "shares_at_the_fermi_level_percent": {"Sc 3d": 49, "Si 3p": 19, "Pt 5d": 14, "the rest": 18}, "states_at_the_fermi_level_per_eV_per_atom_of_its_element": {"Sc 3d": 0.5, "Pt 5d": 0.14, "Si 3p": 0.2}}, "structure": {"cell": {"a": 4.205, "c": 6.522}, "sites": [["Sc", "1a", 0, 0, 0], ["Sc", "1b", 0, 0, 0.5], ["Pt", "2h", "1/3", "2/3", 0.2397], ["Si", "2i", "2/3", "1/3", 0.2864]], "relaxed_in": "r²SCAN", "starting_structure": "a calculated one from the Alexandria database"}, "ground_state": {"method": "r²SCAN", "program": "our DFT code", "energy_above_hull_meV_per_atom": 76, "magnetic_order": "none"}, "notes_on_the_results": {"notes": ["Within 1.5 eV of the Fermi level the density of states, per eV and atom and averaged over about 0.1 eV, is highest (0.89) at −1.30 eV. It stays above half of that from −2.08 to −0.88 eV, which reaches beyond those 1.5 eV. Within 1.5 eV of the Fermi level it is lowest (0.19) at +0.75 eV.", "The remaining notes are on the crystal's structure and ground state.", "The crystal lies 76 meV per atom above another structure of this formula, one from the Materials Project in space group Pnma."]}, "run_times": {"this_property": ["Our DFT code, r²SCAN single point with density of states (6 atoms, 600 k-points, 3,240-point k-mesh for the density of states): 45 s on 4 vCPUs (Intel Xeon)."]}}